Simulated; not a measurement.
{"material": "amorphous Al₀.₈Ta₀.₂O₁.₇ on 4H-SiC", "family": "amorphous insulators on GaN and silicon carbide", "design": {"channel": "4H-SiC", "host": "Al", "guest": "Ta", "share": 0.2, "nitrogen": 0}, "what": "one periodic stack of amorphous Al₀.₈Ta₀.₂O₁.₇ and 4H-SiC(0001), with two interfaces", "formula": "Al32Ta8C120H24O80Si120", "method": "Quenched from the melt with the learned potential PET-MAD, and partly relaxed in r²SCAN with the channel's inner planes held. The barriers use this stack's line-up, HSE06 edges for the channel, and dielectric-dependent PBE0 edges for the vibrating glass. The channel is two mirrored halves, whose backs are capped with hydrogen and face each other across a gap.", "check_against_measurements": {"summary": "Barriers for holes were compared with 18 photoemission values from three groups, mostly of simple oxides on GaN. A change of insulator within one group's values was 0.63 eV off, against 1.03 eV for predicting no change, but among the metal oxides alone it was hardly better than predicting no change. Barriers for electrons failed the same check (1.6 eV off, no better than no change), and oxynitrides, the interface's own dipole and the other properties are unchecked.", "properties": {"barrier for holes": {"bar": "missed, with an error in a change of 0.63 eV, where 0.5 was allowed and predicting no change gives 1.03", "least_change_taken_as_resolved": "0.65 eV"}}, "failed": {"barrier for electrons": "an error in a change of 1.63 eV, against a bar of 0.50 and 1.60 for predicting no change"}}, "known_limit": "Against 12 measured cases on GaN and SiC, ten of this method's conduction edges were within about 0.8 eV, as often high as low. MgO's was about 3 eV too low, and that of an oxide of Al and Ti 1.5 eV too high. So a change in the barrier for electrons between insulators was no better than predicting none.", "caveats": ["By our own rule, a cell is partly crystallised if its cations' strongest Bragg peak is over half a perfect crystal's. Glassy ones have 0.15 to 0.4 of it, and some lie between.", "The hybrid's gaps of these glasses can miss those of real films by about 2 eV either way. Silica's is 9.9 eV against a measured 8.9 (Afanas'ev and Stesmans, 2000), and MgO's barriers on GaN are 2.3 eV for holes and 0.1 for electrons, against a measured 1.2 and 2.8 (Supardan and colleagues, 2019)."], "against_photoemission": "This very pair wasn't compared. In the check's Al₂O₃ on 4H-SiC, the insulator's conduction edge over the channel's valence edge is 0.82 eV below one group's measured value, and the barrier for holes is 0.71 eV above one group's measured value. This design may miss by another amount.", "quench_ps": 13.8, "partly_crystallised": false, "strongest_bragg_peak_of_the_cations": 0.205, "barriers_ev": {"electrons": 1.033, "holes": 2.921}, "r2scan_gap_at_one_k_point_ev": 2.992, "largest_force_left_ev_angstrom": 0.063, "structure_from_learned_potential": {"lattice_angstrom": [[9.228, 5.328, 0.0], [-9.228, 5.328, 0.0], [0.0, 0.0, 44.619]], "sites_fractional": [["Si", 0.0049, 0.5022, 0.6131], ["Si", 0.1746, 0.8331, 0.6144], ["Si", 0.0001, 0.9982, 0.6143], ["Si", 0.1644, 0.3273, 0.6126], ["Si", 0.3337, 0.6682, 0.6118], ["Si", 0.3321, 0.1651, 0.614], ["Si", 0.4955, 0.501, 0.6133], ["Si", 0.6695, 0.8356, 0.616], ["Si", 0.5037, 0.0066, 0.6127], ["Si", 0.6649, 0.3415, 0.6151], ["Si", 0.8389, 0.6705, 0.6157], ["Si", 0.8356, 0.1726, 0.6146], ["C", 0.1689, 0.668, 0.5984], ["C", 0.3359, 0.0027, 0.5993], ["C", 0.1665, 0.1637, 0.5997], ["C", 0.3302, 0.4988, 0.5996], ["C", 0.504, 0.8373, 0.6003], ["C", 0.4968, 0.3346, 0.6], ["C", 0.668, 0.6677, 0.6014], ["C", 0.8342, 0.0022, 0.6012], ["C", 0.6692, 0.1742, 0.6008], ["C", 0.8351, 0.5025, 0.601], ["C", 0.0046, 0.8343, 0.6008], ["C", 0.0016, 0.3334, 0.5991], ["Si", 0.1668, 0.667, 0.5571], ["Si", 0.3334, 0.0004, 0.5575], ["Si", 0.1665, 0.1658, 0.5575], ["Si", 0.3324, 0.4995, 0.5573], ["Si", 0.5012, 0.8343, 0.5577], ["Si", 0.4994, 0.3334, 0.5577], ["Si", 0.6673, 0.6671, 0.5584], ["Si", 0.8332, 0.0002, 0.5583], ["Si", 0.6673, 0.1685, 0.558], ["Si", 0.8333, 0.5005, 0.5583], ["Si", 0.0008, 0.8332, 0.5582], ["Si", 0.0001, 0.3331, 0.5574], ["C", 0.1667, 0.5, 0.5438], ["C", 0.3333, 0.8333, 0.5438], ["C", 0.1667, 1.0, 0.5438], ["C", 0.3333, 0.3333, 0.5438], ["C", 0.5, 0.6667, 0.5438], ["C", 0.5, 0.1667, 0.5438], ["C", 0.6667, 0.5, 0.5438], ["C", 0.8333, 0.8333, 0.5438], ["C", 0.6667, 1.0, 0.5438], ["C", 0.8333, 0.3333, 0.5438], ["C", 0.0, 0.6667, 0.5438], ["C", 0.0, 0.1667, 0.5438], ["Si", 0.1667, 0.5, 0.5013], ["Si", 0.3333, 0.8333, 0.5013], ["Si", 0.1667, 1.0, 0.5013], ["Si", 0.3333, 0.3333, 0.5013], ["Si", 0.5, 0.6667, 0.5013], ["Si", 0.5, 0.1667, 0.5013], ["Si", 0.6667, 0.5, 0.5013], ["Si", 0.8333, 0.8333, 0.5013], ["Si", 0.6667, 1.0, 0.5013], ["Si", 0.8333, 0.3333, 0.5013], ["Si", 0.0, 0.6667, 0.5013], ["Si", 0.0, 0.1667, 0.5013], ["C", 0.1667, 0.6667, 0.4872], ["C", 0.3333, 0.0, 0.4872], ["C", 0.1667, 0.1667, 0.4872], ["C", 0.3333, 0.5, 0.4872], ["C", 0.5, 0.8333, 0.4872], ["C", 0.5, 0.3333, 0.4872], ["C", 0.6667, 0.6667, 0.4872], ["C", 0.8333, 0.0, 0.4872], ["C", 0.6667, 0.1667, 0.4872], ["C", 0.8333, 0.5, 0.4872], ["C", 0.0, 0.8333, 0.4872], ["C", 0.0, 0.3333, 0.4872], ["Si", 0.1667, 0.6667, 0.4449], ["Si", 0.3333, 0.0, 0.4449], ["Si", 0.1667, 0.1667, 0.4449], ["Si", 0.3333, 0.5, 0.4449], ["Si", 0.5, 0.8333, 0.4449], ["Si", 0.5, 0.3333, 0.4449], ["Si", 0.6667, 0.6667, 0.4449], ["Si", 0.8333, 0.0, 0.4449], ["Si", 0.6667, 0.1667, 0.4449], ["Si", 0.8333, 0.5, 0.4449], ["Si", 0.0, 0.8333, 0.4449], ["Si", 0.0, 0.3333, 0.4449], ["C", 1.0, 0.5, 0.4309], ["C", 0.1667, 0.8333, 0.4309], ["C", 0.0, 0.0, 0.4309], ["C", 0.1667, 0.3333, 0.4309], ["C", 0.3333, 0.6667, 0.4309], ["C", 0.3333, 0.1667, 0.4309], ["C", 0.5, 0.5, 0.4309], ["C", 0.6667, 0.8333, 0.4309], ["C", 0.5, 1.0, 0.4309], ["C", 0.6667, 0.3333, 0.4309], ["C", 0.8333, 0.6667, 0.4309], ["C", 0.8333, 0.1667, 0.4309], ["Si", 1.0, 0.5, 0.3885], ["Si", 0.1667, 0.8333, 0.3885], ["Si", 0.0, 0.0, 0.3885], ["Si", 0.1667, 0.3333, 0.3885], ["Si", 0.3333, 0.6667, 0.3885], ["Si", 0.3333, 0.1667, 0.3885], ["Si", 0.5, 0.5, 0.3885], ["Si", 0.6667, 0.8333, 0.3885], ["Si", 0.5, 1.0, 0.3885], ["Si", 0.6667, 0.3333, 0.3885], ["Si", 0.8333, 0.6667, 0.3885], ["Si", 0.8333, 0.1667, 0.3885], ["C", 0.1667, 0.6667, 0.3743], ["C", 0.3333, 0.0, 0.3743], ["C", 0.1667, 0.1667, 0.3743], ["C", 0.3333, 0.5, 0.3743], ["C", 0.5, 0.8333, 0.3743], ["C", 0.5, 0.3333, 0.3743], ["C", 0.6667, 0.6667, 0.3743], ["C", 0.8333, 0.0, 0.3743], ["C", 0.6667, 0.1667, 0.3743], ["C", 0.8333, 0.5, 0.3743], ["C", 0.0, 0.8333, 0.3743], ["C", 0.0, 0.3333, 0.3743], ["H", 0.1667, 0.6667, 0.3503], ["H", 0.3333, 0.0, 0.3503], ["H", 0.1667, 0.1667, 0.3503], ["H", 0.3333, 0.5, 0.3503], ["H", 0.5, 0.8333, 0.3503], ["H", 0.5, 0.3333, 0.3503], ["H", 0.6667, 0.6667, 0.3503], ["H", 0.8333, 0.0, 0.3503], ["H", 0.6667, 0.1667, 0.3503], ["H", 0.8333, 0.5, 0.3503], ["H", 0.0, 0.8333, 0.3503], ["H", 0.0, 0.3333, 0.3503], ["Si", 0.0031, 0.505, 0.0019], ["Si", 0.1645, 0.837, 0.0013], ["Si", 0.0034, 0.0164, 0.9969], ["Si", 0.1702, 0.3408, 0.9995], ["Si", 0.3318, 0.6726, 0.9999], ["Si", 0.3415, 0.1723, 0.9991], ["Si", 0.5028, 0.5067, 0.0009], ["Si", 0.6704, 0.8432, 0.0002], ["Si", 0.5019, 0.0047, 0.0006], ["Si", 0.6712, 0.3397, 0.0029], ["Si", 0.8341, 0.6727, 0.9998], ["Si", 0.8335, 0.1717, 0.0005], ["C", 0.1677, 0.6709, 0.0154], ["C", 0.3355, 0.0037, 0.0142], ["C", 0.1738, 0.1749, 0.0126], ["C", 0.3342, 0.5065, 0.0137], ["C", 0.5003, 0.8373, 0.0136], ["C", 0.5037, 0.3394, 0.0147], ["C", 0.6689, 0.6748, 0.0138], ["C", 0.8358, 0.0071, 0.0143], ["C", 0.6674, 0.1701, 0.0148], ["C", 0.8365, 0.5063, 0.0154], ["C", 0.9992, 0.8433, 0.0127], ["C", 0.0019, 0.3361, 0.0143], ["Si", 0.1669, 0.6672, 0.057], ["Si", 0.3338, 0.0007, 0.0564], ["Si", 0.1678, 0.1677, 0.0556], ["Si", 0.3329, 0.5009, 0.0563], ["Si", 0.4998, 0.8338, 0.0563], ["Si", 0.5002, 0.3341, 0.0567], ["Si", 0.6674, 0.6685, 0.0562], ["Si", 0.8343, 0.001, 0.0563], ["Si", 0.6667, 0.1668, 0.057], ["Si", 0.834, 0.5013, 0.0571], ["Si", 0.9994, 0.8357, 0.0557], ["Si", 0.0004, 0.3333, 0.0565], ["C", 0.1667, 0.5, 0.0704], ["C", 0.3333, 0.8333, 0.0704], ["C", 0.1667, 1.0, 0.0704], ["C", 0.3333, 0.3333, 0.0704], ["C", 0.5, 0.6667, 0.0704], ["C", 0.5, 0.1667, 0.0704], ["C", 0.6667, 0.5, 0.0704], ["C", 0.8333, 0.8333, 0.0704], ["C", 0.6667, 1.0, 0.0704], ["C", 0.8333, 0.3333, 0.0704], ["C", 0.0, 0.6667, 0.0704], ["C", 0.0, 0.1667, 0.0704], ["Si", 0.1667, 0.5, 0.1129], ["Si", 0.3333, 0.8333, 0.1129], ["Si", 0.1667, 1.0, 0.1129], ["Si", 0.3333, 0.3333, 0.1129], ["Si", 0.5, 0.6667, 0.1129], ["Si", 0.5, 0.1667, 0.1129], ["Si", 0.6667, 0.5, 0.1129], ["Si", 0.8333, 0.8333, 0.1129], ["Si", 0.6667, 1.0, 0.1129], ["Si", 0.8333, 0.3333, 0.1129], ["Si", 0.0, 0.6667, 0.1129], ["Si", 0.0, 0.1667, 0.1129], ["C", 0.1667, 0.6667, 0.127], ["C", 0.3333, 0.0, 0.127], ["C", 0.1667, 0.1667, 0.127], ["C", 0.3333, 0.5, 0.127], ["C", 0.5, 0.8333, 0.127], ["C", 0.5, 0.3333, 0.127], ["C", 0.6667, 0.6667, 0.127], ["C", 0.8333, 0.0, 0.127], ["C", 0.6667, 0.1667, 0.127], ["C", 0.8333, 0.5, 0.127], ["C", 0.0, 0.8333, 0.127], ["C", 0.0, 0.3333, 0.127], ["Si", 0.1667, 0.6667, 0.1693], ["Si", 0.3333, 0.0, 0.1693], ["Si", 0.1667, 0.1667, 0.1693], ["Si", 0.3333, 0.5, 0.1693], ["Si", 0.5, 0.8333, 0.1693], ["Si", 0.5, 0.3333, 0.1693], ["Si", 0.6667, 0.6667, 0.1693], ["Si", 0.8333, 0.0, 0.1693], ["Si", 0.6667, 0.1667, 0.1693], ["Si", 0.8333, 0.5, 0.1693], ["Si", 0.0, 0.8333, 0.1693], ["Si", 0.0, 0.3333, 0.1693], ["C", 1.0, 0.5, 0.1833], ["C", 0.1667, 0.8333, 0.1833], ["C", 0.0, 0.0, 0.1833], ["C", 0.1667, 0.3333, 0.1833], ["C", 0.3333, 0.6667, 0.1833], ["C", 0.3333, 0.1667, 0.1833], ["C", 0.5, 0.5, 0.1833], ["C", 0.6667, 0.8333, 0.1833], ["C", 0.5, 1.0, 0.1833], ["C", 0.6667, 0.3333, 0.1833], ["C", 0.8333, 0.6667, 0.1833], ["C", 0.8333, 0.1667, 0.1833], ["Si", 1.0, 0.5, 0.2257], ["Si", 0.1667, 0.8333, 0.2257], ["Si", 0.0, 0.0, 0.2257], ["Si", 0.1667, 0.3333, 0.2257], ["Si", 0.3333, 0.6667, 0.2257], ["Si", 0.3333, 0.1667, 0.2257], ["Si", 0.5, 0.5, 0.2257], ["Si", 0.6667, 0.8333, 0.2257], ["Si", 0.5, 1.0, 0.2257], ["Si", 0.6667, 0.3333, 0.2257], ["Si", 0.8333, 0.6667, 0.2257], ["Si", 0.8333, 0.1667, 0.2257], ["C", 0.1667, 0.6667, 0.2399], ["C", 0.3333, 0.0, 0.2399], ["C", 0.1667, 0.1667, 0.2399], ["C", 0.3333, 0.5, 0.2399], ["C", 0.5, 0.8333, 0.2399], ["C", 0.5, 0.3333, 0.2399], ["C", 0.6667, 0.6667, 0.2399], ["C", 0.8333, 0.0, 0.2399], ["C", 0.6667, 0.1667, 0.2399], ["C", 0.8333, 0.5, 0.2399], ["C", 0.0, 0.8333, 0.2399], ["C", 0.0, 0.3333, 0.2399], ["H", 0.1667, 0.6667, 0.2638], ["H", 0.3333, 0.0, 0.2638], ["H", 0.1667, 0.1667, 0.2638], ["H", 0.3333, 0.5, 0.2638], ["H", 0.5, 0.8333, 0.2638], ["H", 0.5, 0.3333, 0.2638], ["H", 0.6667, 0.6667, 0.2638], ["H", 0.8333, 0.0, 0.2638], ["H", 0.6667, 0.1667, 0.2638], ["H", 0.8333, 0.5, 0.2638], ["H", 0.0, 0.8333, 0.2638], ["H", 0.0, 0.3333, 0.2638], ["O", 0.1598, 0.3527, 0.9619], ["Al", 0.9599, 0.1172, 0.8783], ["O", 0.8712, 0.8258, 0.8055], ["O", 0.7871, 0.0405, 0.7038], ["O", 0.1553, 0.3061, 0.6501], ["O", 0.962, 0.3454, 0.7003], ["O", 0.3372, 0.2489, 0.7609], ["O", 0.6727, 0.8717, 0.9636], ["O", 0.6288, 0.66, 0.8479], ["O", 0.6705, 0.3557, 0.8675], ["O", 0.5592, 0.8483, 0.8552], ["O", 0.6235, 0.599, 0.9007], ["Al", 0.5064, 0.3747, 0.7765], ["Al", 0.2157, 0.5089, 0.9353], ["Ta", 0.4985, 0.6709, 0.8768], ["O", 0.3272, 0.5524, 0.8557], ["O", 0.5453, 0.8309, 0.9106], ["O", 0.1013, 0.1043, 0.897], ["Al", 0.3645, 0.8442, 0.6693], ["Al", 0.5275, 0.2033, 0.9439], ["O", 0.7746, 0.3061, 0.8079], ["Al", 0.5471, 0.1687, 0.8793], ["O", 0.6391, 0.352, 0.6514], ["Al", 0.3227, 0.9365, 0.7883], ["O", 0.5168, 0.0178, 0.9628], ["O", 0.1797, 0.6428, 0.9163], ["Al", 0.1526, 0.7426, 0.8373], ["Al", 0.9293, 0.6011, 0.7279], ["Al", 0.1602, 0.1347, 0.6741], ["O", 0.283, 0.9376, 0.9165], ["Ta", 0.9227, 0.2235, 0.8032], ["O", 0.5284, 0.3445, 0.8127], ["Al", 0.5355, 0.9465, 0.8232], ["O", 0.5159, 0.0372, 0.7869], ["O", 0.6164, 0.3066, 0.7574], ["O", 0.8228, 0.7911, 0.7031], ["O", 0.6391, 0.7886, 0.74], ["O", 0.9951, 0.5026, 0.9652], ["O", 0.4802, 0.2975, 0.6972], ["Al", 0.8016, 0.1939, 0.6881], ["O", 0.7656, 0.0501, 0.8201], ["O", 0.5586, 0.5915, 0.6993], ["O", 0.4777, 0.5012, 0.6504], ["O", 0.0364, 0.5394, 0.7461], ["Al", 0.1418, 0.4516, 0.8453], ["O", 0.0794, 0.5699, 0.8597], ["O", 0.3666, 0.9697, 0.6972], ["O", 0.3235, 0.1566, 0.6517], ["O", 0.8499, 0.6817, 0.6521], ["O", 0.5958, 0.1311, 0.9143], ["Al", 0.492, 0.4834, 0.9282], ["Al", 0.69, 0.4774, 0.895], ["O", 0.8301, 0.1726, 0.9633], ["Al", 0.9911, 0.2031, 0.9417], ["O", 0.1599, 0.8264, 0.9657], ["O", 0.0372, 0.9844, 0.7522], ["Al", 0.0233, 0.5142, 0.8979], ["Al", 0.1075, 0.4465, 0.7253], ["O", 0.5586, 0.5525, 0.764], ["O", 0.6747, 0.8375, 0.6528], ["O", 0.0085, 0.9964, 0.6512], ["Ta", 0.1525, 0.1978, 0.7504], ["Al", 0.1447, 0.585, 0.7802], ["O", 0.8712, 0.6839, 0.7545], ["Al", 0.0827, 0.4041, 0.669], ["O", 0.8246, 0.6471, 0.9637], ["Al", 0.5045, 0.6978, 0.769], ["O", 0.7455, 0.5051, 0.7118], ["Al", 0.1999, 0.8946, 0.7157], ["Al", 0.6249, 0.3195, 0.7192], ["O", 0.6856, 0.3402, 0.9652], ["Al", 0.6744, 0.1989, 0.7761], ["Ta", 0.661, 0.9909, 0.9332], ["O", 0.5657, 0.1078, 0.8445], ["O", 0.0474, 0.3706, 0.9146], ["Ta", 0.0253, 0.8499, 0.7805], ["O", 0.3728, 0.1767, 0.9633], ["O", 0.1523, 0.2194, 0.7081], ["O", 0.2312, 0.5096, 0.6946], ["O", 0.831, 0.1956, 0.7652], ["O", 0.0476, 0.7255, 0.7023], ["O", 0.3744, 0.149, 0.8748], ["O", 0.3337, 0.8419, 0.822], ["Al", 0.8446, 0.5052, 0.951], ["O", 0.5454, 0.3517, 0.9195], ["O", 0.3432, 0.675, 0.6486], ["Ta", 0.6788, 0.8485, 0.6972], ["O", 0.5814, 0.8121, 0.8005], ["O", 0.0873, 0.44, 0.8074], ["O", 0.8459, 0.1941, 0.6506], ["O", 0.3655, 0.5261, 0.9135], ["O", 0.6452, 0.1938, 0.6985], ["O", 0.1902, 0.9761, 0.8029], ["Ta", 0.2021, 0.0042, 0.8885], ["Al", 0.5916, 0.4664, 0.6763], ["O", 0.1251, 0.9787, 0.6949], ["O", 0.3157, 0.6746, 0.9625], ["O", 0.0482, 0.1633, 0.7912], ["O", 0.1507, 0.3728, 0.7544], ["O", 0.005, 0.0593, 0.9618], ["O", 0.2166, 0.8724, 0.7543], ["O", 0.4998, 0.5097, 0.9653], ["O", 0.3254, 0.6603, 0.7689], ["O", 0.4991, 0.0133, 0.6498], ["O", 0.0134, 0.2648, 0.8524], ["Al", 0.4719, 0.1422, 0.6759], ["O", 0.8606, 0.5123, 0.911], ["Al", 0.4095, 0.5991, 0.6789], ["Al", 0.6995, 0.6516, 0.734], ["Al", 0.9716, 0.8195, 0.6785], ["O", 0.0742, 0.6898, 0.8003], ["O", 0.4707, 0.7852, 0.6931], ["O", 0.2022, 0.8287, 0.65], ["Ta", 0.7382, 0.8473, 0.83], ["Al", 0.2568, 0.7918, 0.9401], ["O", 0.1165, 0.8506, 0.8618], ["Al", 0.6369, 0.2943, 0.8302], ["O", 0.025, 0.5018, 0.6487], ["O", 0.8662, 0.9496, 0.8608], ["O", 0.8481, 0.0879, 0.9121]]}, "structure_after_r2scan": {"lattice_angstrom": [[9.228, 5.328, 0.0], [-9.228, 5.328, 0.0], [0.0, 0.0, 44.619]], "sites_fractional": [["Si", 0.0033, 0.4985, 0.6133], ["Si", 0.1726, 0.8288, 0.6143], ["Si", 0.9986, 0.9944, 0.6142], ["Si", 0.163, 0.3237, 0.6125], ["Si", 0.3315, 0.6634, 0.6118], ["Si", 0.3302, 0.1607, 0.6138], ["Si", 0.4933, 0.4965, 0.613], ["Si", 0.6673, 0.8307, 0.6159], ["Si", 0.5011, 0.0012, 0.6126], ["Si", 0.6632, 0.3375, 0.6151], ["Si", 0.8379, 0.6667, 0.6154], ["Si", 0.8346, 0.1687, 0.6144], ["C", 0.1669, 0.664, 0.5984], ["C", 0.3344, 0.9989, 0.5993], ["C", 0.1652, 0.1604, 0.5996], ["C", 0.3287, 0.4954, 0.5993], ["C", 0.502, 0.833, 0.6003], ["C", 0.4953, 0.3307, 0.5999], ["C", 0.6663, 0.6638, 0.6014], ["C", 0.8323, 0.9984, 0.6013], ["C", 0.6674, 0.1699, 0.6011], ["C", 0.8338, 0.4988, 0.601], ["C", 0.0033, 0.8312, 0.6005], ["C", 0.0001, 0.3301, 0.5991], ["Si", 0.1664, 0.6663, 0.5571], ["Si", 0.3331, 0.9998, 0.5575], ["Si", 0.1664, 0.1652, 0.5575], ["Si", 0.332, 0.4989, 0.5572], ["Si", 0.5008, 0.8336, 0.5578], ["Si", 0.499, 0.3326, 0.5577], ["Si", 0.6669, 0.6664, 0.5584], ["Si", 0.8329, 0.9995, 0.5584], ["Si", 0.667, 0.1679, 0.5581], ["Si", 0.8332, 0.4998, 0.5583], ["Si", 0.0008, 0.8328, 0.5582], ["Si", 1.0, 0.3327, 0.5574], ["C", 0.1667, 0.5, 0.5438], ["C", 0.3333, 0.8333, 0.5438], ["C", 0.1667, 1.0, 0.5438], ["C", 0.3333, 0.3333, 0.5438], ["C", 0.5, 0.6667, 0.5438], ["C", 0.5, 0.1667, 0.5438], ["C", 0.6667, 0.5, 0.5438], ["C", 0.8333, 0.8333, 0.5438], ["C", 0.6667, 1.0, 0.5438], ["C", 0.8333, 0.3333, 0.5438], ["C", 0.0, 0.6667, 0.5438], ["C", 0.0, 0.1667, 0.5438], ["Si", 0.1667, 0.5, 0.5013], ["Si", 0.3333, 0.8333, 0.5013], ["Si", 0.1667, 1.0, 0.5013], ["Si", 0.3333, 0.3333, 0.5013], ["Si", 0.5, 0.6667, 0.5013], ["Si", 0.5, 0.1667, 0.5013], ["Si", 0.6667, 0.5, 0.5013], ["Si", 0.8333, 0.8333, 0.5013], ["Si", 0.6667, 1.0, 0.5013], ["Si", 0.8333, 0.3333, 0.5013], ["Si", 0.0, 0.6667, 0.5013], ["Si", 0.0, 0.1667, 0.5013], ["C", 0.1667, 0.6667, 0.4872], ["C", 0.3333, 0.0, 0.4872], ["C", 0.1667, 0.1667, 0.4872], ["C", 0.3333, 0.5, 0.4872], ["C", 0.5, 0.8333, 0.4872], ["C", 0.5, 0.3333, 0.4872], ["C", 0.6667, 0.6667, 0.4872], ["C", 0.8333, 0.0, 0.4872], ["C", 0.6667, 0.1667, 0.4872], ["C", 0.8333, 0.5, 0.4872], ["C", 0.0, 0.8333, 0.4872], ["C", 0.0, 0.3333, 0.4872], ["Si", 0.1667, 0.6667, 0.4449], ["Si", 0.3333, 0.0, 0.4449], ["Si", 0.1667, 0.1667, 0.4449], ["Si", 0.3333, 0.5, 0.4449], ["Si", 0.5, 0.8333, 0.4449], ["Si", 0.5, 0.3333, 0.4449], ["Si", 0.6667, 0.6667, 0.4449], ["Si", 0.8333, 0.0, 0.4449], ["Si", 0.6667, 0.1667, 0.4449], ["Si", 0.8333, 0.5, 0.4449], ["Si", 0.0, 0.8333, 0.4449], ["Si", 0.0, 0.3333, 0.4449], ["C", 1.0, 0.5, 0.4309], ["C", 0.1667, 0.8333, 0.4309], ["C", 0.0, 0.0, 0.4309], ["C", 0.1667, 0.3333, 0.4309], ["C", 0.3333, 0.6667, 0.4309], ["C", 0.3333, 0.1667, 0.4309], ["C", 0.5, 0.5, 0.4309], ["C", 0.6667, 0.8333, 0.4309], ["C", 0.5, 1.0, 0.4309], ["C", 0.6667, 0.3333, 0.4309], ["C", 0.8333, 0.6667, 0.4309], ["C", 0.8333, 0.1667, 0.4309], ["Si", 1.0, 0.5, 0.3885], ["Si", 0.1667, 0.8333, 0.3885], ["Si", 0.0, 0.0, 0.3885], ["Si", 0.1667, 0.3333, 0.3885], ["Si", 0.3333, 0.6667, 0.3885], ["Si", 0.3333, 0.1667, 0.3885], ["Si", 0.5, 0.5, 0.3885], ["Si", 0.6667, 0.8333, 0.3885], ["Si", 0.5, 1.0, 0.3885], ["Si", 0.6667, 0.3333, 0.3885], ["Si", 0.8333, 0.6667, 0.3885], ["Si", 0.8333, 0.1667, 0.3885], ["C", 0.1667, 0.6667, 0.3743], ["C", 0.3333, 0.0, 0.3743], ["C", 0.1667, 0.1667, 0.3743], ["C", 0.3333, 0.5, 0.3743], ["C", 0.5, 0.8333, 0.3743], ["C", 0.5, 0.3333, 0.3743], ["C", 0.6667, 0.6667, 0.3743], ["C", 0.8333, 0.0, 0.3743], ["C", 0.6667, 0.1667, 0.3743], ["C", 0.8333, 0.5, 0.3743], ["C", 0.0, 0.8333, 0.3743], ["C", 0.0, 0.3333, 0.3743], ["H", 0.1667, 0.6667, 0.3503], ["H", 0.3333, 0.0, 0.3503], ["H", 0.1667, 0.1667, 0.3503], ["H", 0.3333, 0.5, 0.3503], ["H", 0.5, 0.8333, 0.3503], ["H", 0.5, 0.3333, 0.3503], ["H", 0.6667, 0.6667, 0.3503], ["H", 0.8333, 0.0, 0.3503], ["H", 0.6667, 0.1667, 0.3503], ["H", 0.8333, 0.5, 0.3503], ["H", 0.0, 0.8333, 0.3503], ["H", 0.0, 0.3333, 0.3503], ["Si", 0.0006, 0.5008, 0.0017], ["Si", 0.1629, 0.8331, 0.001], ["Si", 0.0013, 0.0118, 0.9971], ["Si", 0.1676, 0.3363, 0.9999], ["Si", 0.3295, 0.6678, 0.0], ["Si", 0.3388, 0.1676, 0.9992], ["Si", 0.5005, 0.5019, 0.0008], ["Si", 0.668, 0.8383, 0.0006], ["Si", 0.4998, 0.0005, 0.001], ["Si", 0.668, 0.335, 0.0027], ["Si", 0.8324, 0.6684, 0.9995], ["Si", 0.831, 0.1674, 0.0006], ["C", 0.1656, 0.6672, 0.0152], ["C", 0.3331, 0.9995, 0.0143], ["C", 0.1716, 0.1709, 0.0127], ["C", 0.3327, 0.5027, 0.0136], ["C", 0.4982, 0.8332, 0.0137], ["C", 0.5015, 0.3356, 0.0147], ["C", 0.6671, 0.6704, 0.0136], ["C", 0.8338, 0.0031, 0.0144], ["C", 0.6655, 0.1668, 0.0148], ["C", 0.8341, 0.5022, 0.0151], ["C", 0.9977, 0.8394, 0.0125], ["C", 0.9997, 0.3328, 0.0143], ["Si", 0.1665, 0.6665, 0.0568], ["Si", 0.3333, 0.9999, 0.0564], ["Si", 0.1676, 0.1671, 0.0556], ["Si", 0.3327, 0.5003, 0.0562], ["Si", 0.4992, 0.833, 0.0564], ["Si", 0.4999, 0.3335, 0.0567], ["Si", 0.6672, 0.6677, 0.0562], ["Si", 0.8339, 0.0004, 0.0563], ["Si", 0.6664, 0.1663, 0.0569], ["Si", 0.8335, 0.5006, 0.0569], ["Si", 0.9991, 0.835, 0.0555], ["Si", 0.9999, 0.3327, 0.0565], ["C", 0.1667, 0.5, 0.0704], ["C", 0.3333, 0.8333, 0.0704], ["C", 0.1667, 1.0, 0.0704], ["C", 0.3333, 0.3333, 0.0704], ["C", 0.5, 0.6667, 0.0704], ["C", 0.5, 0.1667, 0.0704], ["C", 0.6667, 0.5, 0.0704], ["C", 0.8333, 0.8333, 0.0704], ["C", 0.6667, 1.0, 0.0704], ["C", 0.8333, 0.3333, 0.0704], ["C", 0.0, 0.6667, 0.0704], ["C", 0.0, 0.1667, 0.0704], ["Si", 0.1667, 0.5, 0.1129], ["Si", 0.3333, 0.8333, 0.1129], ["Si", 0.1667, 1.0, 0.1129], ["Si", 0.3333, 0.3333, 0.1129], ["Si", 0.5, 0.6667, 0.1129], ["Si", 0.5, 0.1667, 0.1129], ["Si", 0.6667, 0.5, 0.1129], ["Si", 0.8333, 0.8333, 0.1129], ["Si", 0.6667, 1.0, 0.1129], ["Si", 0.8333, 0.3333, 0.1129], ["Si", 0.0, 0.6667, 0.1129], ["Si", 0.0, 0.1667, 0.1129], ["C", 0.1667, 0.6667, 0.127], ["C", 0.3333, 0.0, 0.127], ["C", 0.1667, 0.1667, 0.127], ["C", 0.3333, 0.5, 0.127], ["C", 0.5, 0.8333, 0.127], ["C", 0.5, 0.3333, 0.127], ["C", 0.6667, 0.6667, 0.127], ["C", 0.8333, 0.0, 0.127], ["C", 0.6667, 0.1667, 0.127], ["C", 0.8333, 0.5, 0.127], ["C", 0.0, 0.8333, 0.127], ["C", 0.0, 0.3333, 0.127], ["Si", 0.1667, 0.6667, 0.1693], ["Si", 0.3333, 0.0, 0.1693], ["Si", 0.1667, 0.1667, 0.1693], ["Si", 0.3333, 0.5, 0.1693], ["Si", 0.5, 0.8333, 0.1693], ["Si", 0.5, 0.3333, 0.1693], ["Si", 0.6667, 0.6667, 0.1693], ["Si", 0.8333, 0.0, 0.1693], ["Si", 0.6667, 0.1667, 0.1693], ["Si", 0.8333, 0.5, 0.1693], ["Si", 0.0, 0.8333, 0.1693], ["Si", 0.0, 0.3333, 0.1693], ["C", 1.0, 0.5, 0.1833], ["C", 0.1667, 0.8333, 0.1833], ["C", 0.0, 0.0, 0.1833], ["C", 0.1667, 0.3333, 0.1833], ["C", 0.3333, 0.6667, 0.1833], ["C", 0.3333, 0.1667, 0.1833], ["C", 0.5, 0.5, 0.1833], ["C", 0.6667, 0.8333, 0.1833], ["C", 0.5, 1.0, 0.1833], ["C", 0.6667, 0.3333, 0.1833], ["C", 0.8333, 0.6667, 0.1833], ["C", 0.8333, 0.1667, 0.1833], ["Si", 1.0, 0.5, 0.2257], ["Si", 0.1667, 0.8333, 0.2257], ["Si", 0.0, 0.0, 0.2257], ["Si", 0.1667, 0.3333, 0.2257], ["Si", 0.3333, 0.6667, 0.2257], ["Si", 0.3333, 0.1667, 0.2257], ["Si", 0.5, 0.5, 0.2257], ["Si", 0.6667, 0.8333, 0.2257], ["Si", 0.5, 1.0, 0.2257], ["Si", 0.6667, 0.3333, 0.2257], ["Si", 0.8333, 0.6667, 0.2257], ["Si", 0.8333, 0.1667, 0.2257], ["C", 0.1667, 0.6667, 0.2399], ["C", 0.3333, 0.0, 0.2399], ["C", 0.1667, 0.1667, 0.2399], ["C", 0.3333, 0.5, 0.2399], ["C", 0.5, 0.8333, 0.2399], ["C", 0.5, 0.3333, 0.2399], ["C", 0.6667, 0.6667, 0.2399], ["C", 0.8333, 0.0, 0.2399], ["C", 0.6667, 0.1667, 0.2399], ["C", 0.8333, 0.5, 0.2399], ["C", 0.0, 0.8333, 0.2399], ["C", 0.0, 0.3333, 0.2399], ["H", 0.1667, 0.6667, 0.2638], ["H", 0.3333, 0.0, 0.2638], ["H", 0.1667, 0.1667, 0.2638], ["H", 0.3333, 0.5, 0.2638], ["H", 0.5, 0.8333, 0.2638], ["H", 0.5, 0.3333, 0.2638], ["H", 0.6667, 0.6667, 0.2638], ["H", 0.8333, 0.0, 0.2638], ["H", 0.6667, 0.1667, 0.2638], ["H", 0.8333, 0.5, 0.2638], ["H", 0.0, 0.8333, 0.2638], ["H", 0.0, 0.3333, 0.2638], ["O", 0.1554, 0.3453, 0.9624], ["Al", 0.9447, 0.0844, 0.8787], ["O", 0.8614, 0.7975, 0.8062], ["O", 0.7798, 0.0238, 0.7037], ["O", 0.1515, 0.2989, 0.6498], ["O", 0.9527, 0.3284, 0.7005], ["O", 0.3239, 0.2265, 0.7605], ["O", 0.6683, 0.8615, 0.9639], ["O", 0.6125, 0.6287, 0.8478], ["O", 0.6585, 0.3311, 0.867], ["O", 0.5428, 0.8175, 0.8552], ["O", 0.6123, 0.5762, 0.9007], ["Al", 0.4952, 0.3481, 0.7759], ["Al", 0.209, 0.4972, 0.9359], ["Ta", 0.4846, 0.6435, 0.8769], ["O", 0.3126, 0.521, 0.8563], ["O", 0.5416, 0.8167, 0.9106], ["O", 0.0909, 0.0754, 0.8952], ["Al", 0.359, 0.8315, 0.6691], ["Al", 0.5216, 0.1871, 0.9443], ["O", 0.7608, 0.2764, 0.8075], ["Al", 0.535, 0.1441, 0.8793], ["O", 0.6361, 0.3465, 0.6513], ["Al", 0.3116, 0.9062, 0.7884], ["O", 0.5147, 0.0115, 0.9631], ["O", 0.1699, 0.6274, 0.9162], ["Al", 0.1425, 0.7124, 0.8373], ["Al", 0.9235, 0.5818, 0.7279], ["Al", 0.1549, 0.1208, 0.674], ["O", 0.2834, 0.9217, 0.9156], ["Ta", 0.9077, 0.1931, 0.8035], ["O", 0.5167, 0.3157, 0.8119], ["Al", 0.5253, 0.9194, 0.8233], ["O", 0.5044, 0.0086, 0.787], ["O", 0.6028, 0.2774, 0.7567], ["O", 0.8159, 0.7739, 0.7032], ["O", 0.6303, 0.7661, 0.7402], ["O", 0.9907, 0.4964, 0.965], ["O", 0.4723, 0.2803, 0.6974], ["Al", 0.7942, 0.1766, 0.6877], ["O", 0.7502, 0.0183, 0.8203], ["O", 0.5505, 0.5738, 0.6991], ["O", 0.4693, 0.4891, 0.6501], ["O", 0.0279, 0.5173, 0.7459], ["Al", 0.1265, 0.4184, 0.8461], ["O", 0.0667, 0.5402, 0.8598], ["O", 0.3599, 0.9541, 0.6976], ["O", 0.3194, 0.147, 0.6516], ["O", 0.8506, 0.676, 0.6516], ["O", 0.591, 0.1164, 0.9142], ["Al", 0.4817, 0.4626, 0.9286], ["Al", 0.6771, 0.453, 0.8945], ["O", 0.8255, 0.1652, 0.9633], ["Al", 0.984, 0.1929, 0.9422], ["O", 0.158, 0.8208, 0.9654], ["O", 0.0276, 0.9602, 0.7525], ["Al", 0.0132, 0.4952, 0.8984], ["Al", 0.1005, 0.4254, 0.7251], ["O", 0.5497, 0.5267, 0.7632], ["O", 0.6698, 0.8279, 0.6529], ["O", 0.0056, 0.9897, 0.6511], ["Ta", 0.1389, 0.1737, 0.7501], ["Al", 0.1323, 0.5532, 0.7804], ["O", 0.8642, 0.663, 0.7544], ["Al", 0.0692, 0.3873, 0.6685], ["O", 0.8236, 0.642, 0.9634], ["Al", 0.4934, 0.6699, 0.7686], ["O", 0.7387, 0.4877, 0.7125], ["Al", 0.1923, 0.8771, 0.7159], ["Al", 0.619, 0.3022, 0.7188], ["O", 0.6804, 0.3327, 0.9648], ["Al", 0.6612, 0.1701, 0.7756], ["Ta", 0.6543, 0.9765, 0.9333], ["O", 0.5567, 0.0809, 0.8449], ["O", 0.0403, 0.3554, 0.9151], ["Ta", 0.016, 0.8258, 0.7809], ["O", 0.3689, 0.1681, 0.9635], ["O", 0.1403, 0.2009, 0.708], ["O", 0.2218, 0.4922, 0.6945], ["O", 0.8169, 0.1642, 0.7653], ["O", 0.04, 0.7094, 0.7025], ["O", 0.3631, 0.1239, 0.8725], ["O", 0.3232, 0.8133, 0.8221], ["Al", 0.839, 0.4973, 0.951], ["O", 0.5317, 0.329, 0.9188], ["O", 0.3399, 0.6669, 0.6486], ["Ta", 0.6718, 0.8312, 0.6973], ["O", 0.5687, 0.782, 0.8004], ["O", 0.0735, 0.4101, 0.8081], ["O", 0.8488, 0.19, 0.6507], ["O", 0.357, 0.5093, 0.9141], ["O", 0.6381, 0.1778, 0.6975], ["O", 0.1816, 0.949, 0.8031], ["Ta", 0.1942, 0.9786, 0.8874], ["Al", 0.5767, 0.4467, 0.6757], ["O", 0.1205, 0.9641, 0.6949], ["O", 0.3108, 0.6657, 0.9624], ["O", 0.0348, 0.1354, 0.7912], ["O", 0.1334, 0.3467, 0.755], ["O", 0.0022, 0.0528, 0.9619], ["O", 0.2079, 0.8489, 0.7542], ["O", 0.4972, 0.5, 0.9651], ["O", 0.3131, 0.6292, 0.7688], ["O", 0.4937, 0.0024, 0.6499], ["O", 0.9974, 0.2318, 0.8526], ["Al", 0.462, 0.1248, 0.6759], ["O", 0.8499, 0.4945, 0.9108], ["Al", 0.4005, 0.5844, 0.6788], ["Al", 0.6923, 0.6309, 0.7337], ["Al", 0.9666, 0.8054, 0.6787], ["O", 0.0652, 0.6622, 0.8001], ["O", 0.4643, 0.7698, 0.6936], ["O", 0.1995, 0.8221, 0.6499], ["Ta", 0.724, 0.8155, 0.8298], ["Al", 0.2482, 0.7766, 0.9401], ["O", 0.1067, 0.8196, 0.8618], ["Al", 0.6237, 0.2655, 0.8299], ["O", 0.0227, 0.4957, 0.6489], ["O", 0.8455, 0.916, 0.8617], ["O", 0.8424, 0.071, 0.9125]]}, "definitions": "The barrier for holes is the channel's valence edge less the insulator's, and that for electrons is the insulator's conduction edge less the channel's. By our own rule, the glass's valence edge passes over one filled level for every 20 anions, which in oxides usually puts it 0.2 to 0.7 eV under the highest, and with nitrogen can put it further. Its conduction edge passes over up to as many empty levels that are spread over fewer than ten atoms.", "run_times": ["r²SCAN and HSE06 on the channel's crystal (8 atoms): 8 s on 16 vCPUs (Intel Xeon).", "melt, quench and vibrations of the glass with PET-MAD, 6 runs (119 atoms): 1,177 to 2,408 s each on 4 vCPUs (AMD EPYC, Intel Xeon).", "r²SCAN relaxation of the glass in the DFT code, 6 runs (119 atoms): 113 to 443 s each on 16 vCPUs (AMD EPYC, Intel Xeon).", "levels of the glass in the DFT code, once with HSE06 and twice with dielectric-dependent PBE0, 6 runs (119 atoms): 193 to 352 s each on 16 vCPUs (AMD EPYC, Intel Xeon).", "melt and quench of the insulator on the channel with PET-MAD, 10 runs (288 atoms): 744 to 1,725 s each on 16 vCPUs (AMD EPYC, Intel Xeon).", "r²SCAN relaxation of the stack in the DFT code, 10 runs (384 atoms): 143 to 605 s each on 16 vCPUs (AMD EPYC, Intel Xeon)."]}